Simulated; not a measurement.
{"formula": "MoN", "space_group": "P6_3/mmc", "property": "core-level shift in X-ray photoemission", "of": {"line": "Mo 3d", "reference": "molybdenum, in space group 229"}, "method": {"name": "r²SCAN without spin–orbit coupling, with a core electron lifted to the Fermi level on one atom in a supercell of 72 atoms, and the valence electrons relaxed (ΔSCF). Our own script subtracts the reference crystal's result", "program": "VASP 6.6.1", "known_error": "In our tests on 43 lines of metals it missed the measured shifts by 0.3 eV on average, and Pd's and Pt's in intermetallics were about 0.6 too high."}, "notes": ["The sites of Mo are numbered as the structure lists them, and a value without a site is the mean over its atoms.", "A positive shift is a higher binding energy than the reference's. The initial-state part is from the level's depth in the ground state, and the screening part is positive where the hole is screened less well than in the reference. Satellites, vibrations and surfaces are left out.", "The level's depth is from the crystal's own cell, and the screening part from two runs of the supercell with the same settings, with the hole and without. There the hole's atom is a species of its own, and the others may have softer PAW files.", "The reference was calculated at its measured structure."], "caution": "The crystal's structure or ground state is in some doubt; see the notes after the results.", "values": {"binding_energy_from_the_fermi_level_eV": 228.9, "binding_energy_shift_eV": 1.0, "initial_state_part_eV": 1.19, "screening_part_eV": -0.19, "binding_energy_from_the_fermi_level_by_site_eV": {"Mo1": 228.5, "Mo2": 229.29}, "binding_energy_shift_by_site_eV": {"Mo1": 0.6, "Mo2": 1.39}, "initial_state_part_by_site_eV": {"Mo1": 0.83, "Mo2": 1.54}, "screening_part_by_site_eV": {"Mo1": -0.23, "Mo2": -0.15}, "counted_from": "the Fermi level", "reference_counted_from": "the Fermi level"}, "structure": {"cell": {"a": 2.846, "c": 11.392}, "sites": [["Mo", "2a", 0, 0, 0], ["Mo", "2b", 0, 0, 0.25], ["N", "4f", "1/3", "2/3", 0.1302]], "relaxed_in": "r²SCAN", "starting_structure": "a calculated one from the Materials Project"}, "ground_state": {"method": "r²SCAN", "program": "our DFT code", "energy_above_hull_meV_per_atom": 47, "magnetic_order": "none"}, "notes_on_the_results": {"notes": ["The remaining notes are on the crystal's structure and ground state.", "Another structure of this formula, a measured one (COD 1532798) in space group P6_3mc, lies 14 meV per atom below the crystal."]}, "run_times": {"this_property": ["VASP, r²SCAN ground state with its core levels, 2 runs: 26 s (1 atom, 24×24×24 k-mesh) and 56 s (8 atoms, 1,445 k-points) on 16 vCPUs.", "VASP, r²SCAN ΔSCF core-level binding energy from a ground state and a core-hole run, 3 runs: from 4.3 min (27 atoms, 4×4×4 k-mesh) to 17 min (72 atoms, 48 k-points) on 16 vCPUs, summing to 32 min.", "Together these used 9.0 vCPU-hours.", "Its runs, timed or not, include those on its reference."]}}